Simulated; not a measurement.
{"formula": "Ti2VO6", "space_group": "P4_2/mnm", "property": "electronic permittivity and Born charges", "method": {"name": "HSE06 perturbation theory, with the ions held, on the structure from r²SCAN+U (U = 1.4 eV on Ti and 1 eV on V), in its magnetic order and averaged over that order's domains", "program": "dft", "known_error": "In our tests of HSE06 on 15 magnetic insulators, beside four in which it gave no value or didn't finish, the electronic permittivity was typically 6% from the measured one, and no crystal's mean error was much over 10%, except in two compounds of Eu, whose values were 20 and 51% too high."}, "notes": ["The indices and the reflectance, at normal incidence, hold well below the gap and above the vibrations, and the polarisability is by Clausius and Mossotti's relation. A single permittivity is a mean over directions, and the single index and the reflectance follow from the mean electronic permittivity. The principal indices are listed lowest first, and the birefringence is their spread.", "Tensors have x along a and y in the plane of a and b, and a Born tensor is that of the atom at its site's listed position, with a row for each direction of the field. An element's sites are numbered in the structure's order.", "The remaining notes are on the crystal's structure and ground state.", "r²SCAN+U can choose the wrong magnetic order, or give one to a crystal that really has none.", "A U can give moments to a compound with one d electron that really has none, as it does the metal SrVO₃, and VO₂, whose ions really pair."], "caution": "Some of these results are doubtful; see the notes after them.", "structure": {"cell": {"a": 4.549, "c": 8.904}, "sites": [["Ti", "4e", 0, 0, 0.3308], ["V", "2a", 0, 0, 0], ["O", "4f", 0.2968, 0.2968, 0], ["O", "8j", 0.3043, 0.3043, 0.3332]], "relaxed_in": "r²SCAN+U (U = 1.4 eV on Ti and 1 eV on V)", "starting_structure": "a calculated one from the Alexandria database"}, "values": {"electronic_permittivity": 6.53, "refractive_index": 2.55, "principal_refractive_indices": [2.518, 2.518, 2.626], "birefringence": 0.108, "reflectance_below_the_gap": 0.191, "electronic_polarisability_Å3_per_formula_unit": 14.3, "electronic_permittivity_tensor": [[6.34, 0, 0], [0, 6.34, 0], [0, 0, 6.9]], "born_charges_e": [{"site": "Ti", "mean": 6.6, "tensor": [[6.4, 0.75, 0], [0.75, 6.4, 0], [0, 0, 7.0]]}, {"site": "V", "mean": 6.3, "tensor": [[6.18, 1.85, 0], [1.85, 6.18, 0], [0, 0, 6.55]]}, {"site": "O1", "mean": -3.41, "tensor": [[-3.42, -2.1, 0], [-2.1, -3.42, 0], [0, 0, -3.4]]}, {"site": "O2", "mean": -3.17, "tensor": [[-3.04, -1.65, 0.08], [-1.65, -3.04, 0.08], [-0.12, -0.12, -3.44]]}]}, "ground_state": {"method": "r²SCAN+U", "program": "dft", "energy_above_hull_meV_per_atom": 21, "magnetic_order": "antiferromagnetic"}, "notes_on_the_results": {"notes": ["Where the gap without exact exchange is narrow or closed, as it is here, HSE06's electronic permittivity can be far off.", "The structure's stability wasn't tested in HSE06. In r²SCAN+U a vibration at Γ is imaginary, at 159i cm⁻¹."]}, "run_times": {"this_property": ["HSE06 single point (36 atoms, 24 k-points, spin-polarised): 8.5 min on 16 vCPUs (AMD EPYC).", "HSE06 DFPT permittivity and Born charges with their ground state (36 atoms, 24 k-points, spin-polarised): 37 min on 32 vCPUs (AMD EPYC).", "Together these used 22 vCPU-hours."]}}